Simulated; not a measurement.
{"formula": "BaTiSi3O9", "space_group": "P-6c2", "property": "relaxed structure and ground state", "method": {"name": "r²SCAN+D4", "program": "dft", "in_general": "The crystal is relaxed with density functional theory in a plane-wave PAW code, using r²SCAN+D4, with spin. That is r²SCAN, a meta-GGA functional, with the D4 correction for dispersion forces. DFT starts from a learned potential's guess (PET-MAD or PET-OMat) where that lies near the starting structure, and from the starting structure too where the guess goes far. A few collinear magnetic orders are tried wherever a moment survives, and the relaxation keeps the starting symmetry unless such an order lowers it. All this is at 0 K, for perfectly ordered crystals, without zero-point energy, spin–orbit coupling or a Hubbard U. D4 adds an attraction between pairs of atoms, whose strength goes by their elements, their numbers of neighbours and their estimated charges, and a term for triples. For many elements the pairs' strength can change abruptly with the number of neighbours, which put steps of up to 40 meV per atom in the energies of their measured crystals as we scaled the cells. Such steps turned up with Be, Na, Mg, K, Ca, Cr, Mn, Fe, Co, Ni, Rb, Sr, Tc, Ru, Pd, In, Sn, Cs, Ba, Eu, Re, Os, Tl and Pb, though seldom with some of them. Smaller ones, of up to about 7 meV per atom, also turned up with some of the other elements, most often Mo and W."}, "notes": ["The dispersion term of r²SCAN+D4 can change abruptly with an atom's number of neighbours. As we scaled measured crystals' cells, this put steps of up to 10 meV per atom in the energies of some with Ba. We didn't check this crystal or its elements' references for such a step. One could make its cell and energy wrong."], "structure": {"cell": {"a": 6.636, "c": 9.779}, "sites": [["Ba", "2a", 0, 0, 0], ["Ti", "2c", "1/3", "2/3", 0], ["Si", "6k", 0.4475, 0.0442, 0.25], ["O", "6k", 0.4118, 0.2725, 0.25], ["O", "12l", 0.097, 0.4204, 0.1129]], "relaxed_in": "r²SCAN+D4", "starting_structure": "a measured one from the Crystallography Open Database", "before_relaxation": {"space_group": "P-6c2", "cell": {"a": 6.641, "c": 9.759}, "sites": [["Ba", "2a", 0, 0, 0], ["Ti", "2c", "1/3", "2/3", 0], ["Si", "6k", 0.4484, 0.0439, 0.25], ["O", "6k", 0.4132, 0.2726, 0.25], ["O", "12l", 0.0969, 0.4213, 0.1128]]}}, "values": {"volume_Å3_per_atom": 13.32, "density_g_per_cm3": 3.68, "formation_energy_eV_per_atom": -3.238, "band_gap_eV": 3.72, "least_direct_gap_eV": 3.75, "magnetic_order": "none"}, "measured": ["Measured at an unlisted temperature: a = 6.641 Å and c = 9.759 Å (Fischer, Zeitschrift für Kristallographie 129, 222, 1969; COD 9008168). The relaxed volume is 0.1% larger. In the measured cell, the relaxed fractional coordinates put every atom within 0.01 Å of its measured place."], "notes_on_the_results": {"notes": ["Relaxed BaTiSi₃O₉: space group P-6c2, 28 atoms in the primitive cell, 13.32 Å³ per atom, 3.68 g/cm³", "Neighbours: Ba has 12 O (6 at 2.76 and 6 at 3.43 Å). Ti has 6 O at 1.95 Å [TiO₆ octahedron]. Si has 4 O (2 at 1.61, 1 at 1.64 and 1 at 1.65 Å) [SiO₄ tetrahedron, angles 106 to 113°]. O1 has 2 Si at 1.64 and 1.65 Å (132° apart) and 2 Ba at 3.43 Å. O2 has 1 Si at 1.61 Å, 1 Ti at 1.95 Å (Si–O–Ti 137°) and 1 Ba at 2.76 Å. The shortest Si–Si distance is 3.00 Å, Ti–Si 3.31 Å, Ba–Si 3.74 Å and Ba–Ti 3.83 Å.", "Formation energy: −3.238 eV per atom, from bcc Ba (space group Im-3m), ω-Ti (space group P6/mmm; r²SCAN+D4 puts this form 18 meV per atom lower than hcp Ti), Si (space group Fd-3m) and O₂ molecules.", "Magnetism: no moments survive from a start with parallel spins.", "Band gap (r²SCAN+D4): 3.72 eV, indirect, from M to Γ. The least direct gap is 3.75 eV, at M."]}, "run_times": {"this_calculation": ["r²SCAN+D4 single point, 2 runs (28 atoms): 19 s (48 k-points, spin-polarised) and 22 s (144 k-points) on 4 vCPUs (AMD EPYC).", "r²SCAN+D4 relaxation (28 atoms, 48 k-points, 5 steps): 8 s on 16 vCPUs (AMD EPYC).", "r²SCAN+D4 single point with band energies, 2 runs (28 atoms, 48 k-points): 10 s (bands at 19 k-points) and 17 s (bands at 48 k-points) on 16 vCPUs (AMD EPYC).", "Together these used 12 vCPU-minutes."]}}